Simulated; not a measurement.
{"formula": "K2PbUTe4", "space_group": "P2/m", "property": "Bader charges", "method": {"name": "r²SCAN+rVV10, with Bader's analysis of the density", "program": "our DFT code", "known_error": "In our tests on over 100 crystals, our DFT code's and VASP's mean charges of an element differed by 0.01 e in the median, and by about 0.3 e at most, in perchlorates, where our DFT code's match a calculation with all the electrons."}, "notes": ["Sites are numbered by element in the order of the structure's list, and are given only where an element's atoms differ by 0.05 e or more.", "A Bader charge is not an oxidation state: in a salt it's usually smaller, and in an alloy it also counts how the atoms share the space.", "Our own script averages the atoms' charges, and gives any maximum of the density on a bond between two like atoms of a non-metal or metalloid to those atoms.", "The values leave out spin–orbit coupling.", "The remaining notes are on the crystal's structure and ground state.", "A partly filled 5f shell has several states in r²SCAN, and a calculation can end in one that is up to 0.1 eV per atom above the lowest, with another gap and another ranking of the magnetic orders.", "The ground state's moments on uranium are the spins alone, without the orbital moments that spin–orbit coupling brings. The real moments on uranium, and their order, may be quite different, or they may vanish.", "With moments on an open 5f shell, the gap in r²SCAN+rVV10 was typically one to two thirds of HSE06's in our tests, both without spin–orbit coupling, which may narrow them.", "With spin–orbit coupling a gap in r²SCAN+rVV10 is usually too narrow, so it needn't be nearer the real one than the gap without.", "r²SCAN+rVV10 can choose the wrong magnetic order, or give one to a crystal that really has none."], "structure": {"cell": {"a": 8.001, "b": 4.598, "c": 8.414, "beta": 107.89}, "sites": [["K", "1a", 0, 0, 0], ["K", "1e", 0.5, 0.5, 0], ["Pb", "1f", 0, 0.5, 0.5], ["U", "1g", 0.5, 0, 0.5], ["Te", "2m", 0.2575, 0, 0.715], ["Te", "2n", 0.2746, 0.5, 0.2873]], "relaxed_in": "r²SCAN+rVV10", "starting_structure": "a calculated one from the Alexandria database"}, "values": {"mean_charges_e": {"K": 0.79, "Pb": 0.79, "U": 1.8, "Te": -1.05}, "charges_of_unlike_sites_e": {"Te1": -1.0, "Te2": -1.09}, "mean_basin_volumes_Å3": {"K": 22.7, "Pb": 27.7, "U": 23.4, "Te": 49.5}}, "ground_state": {"method": "r²SCAN+rVV10", "program": "our DFT code", "energy_above_hull_meV_per_atom": 0, "magnetic_order": "antiferromagnetic"}, "run_times": {"this_property": ["Our DFT code, r²SCAN+rVV10 single point with Bader charges (16 atoms, 64 k-points, spin-polarised): 1.8 min on 16 vCPUs (Intel Xeon)."]}}